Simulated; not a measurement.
{"formula": "Ta6O13(TeO3)2", "space_group": "P6_3/m", "property": "relaxed structure and formation energy", "method": {"name": "r²SCAN+rVV10", "program": "dft", "known_error": "On layered crystals in our tests, it missed measured formation enthalpies by 0.08 eV per atom and volumes by 1.9% on average. Its competing phases and elements may have used any of our builds. Put on one zero, their energies agreed within 0.13 meV per atom in nine of ten, but about one magnetic run in fifty ended in another state."}, "notes": ["A learned potential took the relaxation's first steps, and DFT finished it. No distortion of lower symmetry was looked for, except any that an order of spins or orbitals brings, so the crystal may be unstable against one.", "The values with spin–orbit coupling rest on a further run, with no atom moved. All the others leave it out.", "The hull is built from a list of measured and predicted phases of these elements, in the same method. Most of those were relaxed by a learned potential and then loosely by DFT, which in a few left the potential's cell as it was.", "In our tests the cohesive energies of 22 transition metals missed by 0.4 eV per atom on average, and a compound carries its elements' errors in proportion.", "A label such as O1 counts that element's sites, in the structure's order.", "The formation energy is relative to bcc Ta, trigonal Te and O₂ molecules.", "Our list of phases has no other structure of this formula, so none was compared.", "In a wide-gap oxide of Ti, V, Nb, Ta, Mo or W, the gap in r²SCAN+rVV10 is typically 0 to 15% below the measured edge of absorption, by our tests."], "caution": "Some of these results are doubtful; see the notes after them.", "values": {"formation_energy_eV_per_atom": -2.693, "energy_above_hull_meV_per_atom": 0, "cohesive_energy_eV_per_atom": 6.74, "band_gap_eV": 3.47, "gap_is_direct": false, "least_direct_gap_eV": 3.53, "density_g_per_cm3": 7.9, "volume_Å3_per_atom": 12.8, "magnetic_order": "none", "formation_energy_with_spin_orbit_eV_per_atom": -2.685, "band_gap_with_spin_orbit_eV": 3.42, "least_direct_gap_with_spin_orbit_eV": 3.51, "dimensions_of_bonding": 2, "is_polar": false, "nearest_neighbours_Å": {"Ta–O": 1.9, "Te–O": 1.91}, "neighbours": {"Ta": "7 O (6 at 1.90 to 2.05 and 1 at 2.45 Å) [TaO₇ pentagonal bipyramid]", "Te": "3 O at 1.91 Å [TeO₃ trigonal pyramid]", "O1 and O2": "3 Ta at 2.01 to 2.03 Å", "O3": "2 Ta at 1.90 Å (162° apart)", "O4": "3 Ta (1 at 1.98, 1 at 2.00 and 1 at 2.45 Å, the nearest two 156° apart)", "O5": "1 Te at 1.91 Å and 1 Ta at 2.05 Å (Te–O–Ta 132°)"}, "shortest_distances_of_other_pairs_Å": {"Ta–Ta": 3.44}, "lowest_mixture_of_other_formulas": [{"formula": "Ta2O5", "space_group": "C2/c", "share_of_atoms": 0.648, "formation_energy_eV_per_atom": -3.132, "structure_is_by_analogy": true}, {"formula": "Ta2Te4O13", "space_group": "P-1", "share_of_atoms": 0.352, "formation_energy_eV_per_atom": -1.873, "structure_is_by_analogy": true}], "energy_above_that_mixture_meV_per_atom": -4}, "structure": {"cell": {"a": 6.228, "c": 20.575}, "sites": [["Ta", "12i", 0.0015, 0.3615, 0.1588], ["Te", "4f", "1/3", "2/3", 0.5123], ["O", "4f", "1/3", "2/3", 0.1384], ["O", "4f", "1/3", "2/3", 0.6672], ["O", "6h", 0.036, 0.415, 0.25], ["O", "12i", 0.0007, 0.7536, 0.1567], ["O", "12i", 0.057, 0.6324, 0.561]], "relaxed_in": "r²SCAN+rVV10", "before_relaxation": {"source": "a guess, made by putting other elements into another crystal's structure, and relaxing or resizing it with learned potentials", "space_group": "P6_3/m", "cell": {"a": 6.257, "c": 20.666}, "sites": [["Ta", "12i", 0.0016, 0.3599, 0.1591], ["Te", "4f", "1/3", "2/3", 0.5134], ["O", "4f", "1/3", "2/3", 0.1399], ["O", "4f", "1/3", "2/3", 0.6666], ["O", "6h", 0.0321, 0.4144, 0.25], ["O", "12i", 0.0009, 0.7565, 0.1575], ["O", "12i", 0.0554, 0.6293, 0.5621]]}}, "notes_on_the_results": {"notes": ["In a separate calculation of its elastic constants at 0 K, a strain lowered the structure's energy, so it came out mechanically unstable. These values are for it undistorted.", "Through its 7 O, Ta shares edges with 4 Ta, and corners with 3 Ta and 1 Te. Through its 3 O, Te shares corners with 3 Ta.", "The strongest bonds, judged by their lengths, form layers, and the shortest contact between those is Te–O at 2.67 Å.", "The relaxed crystal is itself among the listed phases, one built by analogy with a form of U₂Ta₆O₁₉.", "No moments survive from a start with parallel spins.", "The band gap is indirect, from Γ to a point near k = (0.12, 0.38, 0). The least direct gap lies at M. Here k is in the reciprocal axes of the conventional cell."]}, "run_times": {"relaxation_and_ground_state": ["The learned potential PET-MAD, first guess at the structure, which DFT may not use (54 atoms): 17 s on 4 vCPUs (AMD EPYC).", "r²SCAN+rVV10 single point, 2 runs (54 atoms): 7 s (16 k-points) and 17 s (32 k-points, spin-polarised) on 16 vCPUs (AMD EPYC).", "r²SCAN+rVV10 relaxation, 2 runs (54 atoms): 21 s (72 k-points, 2 steps) and 31 s (32 k-points, 8 steps) on 16 vCPUs.", "r²SCAN+rVV10 single point with band energies, 3 runs (54 atoms, 32 k-points): from 20 s (bands at 25 k-points) to 24 s (bands at 32 k-points) on 16 vCPUs (AMD EPYC), summing to 64 s.", "r²SCAN+rVV10+SOC single point with band energies (54 atoms, 16 k-points, bands at 9 k-points): 33 s on 16 vCPUs (AMD EPYC).", "Together these used 47 vCPU-minutes."]}}